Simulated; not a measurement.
{"formula": "Cs2Cu3CrF12", "space_group": "R-3m", "property": "electric field gradients and quadrupole couplings", "method": {"name": "r²SCAN+U (U = 3 eV on Cu and 1 eV on Cr)", "program": "dft", "known_error": "In our tests on 74 crystals, none a known magnet or with a U, 83 quadrupole couplings lay typically 10% from the measured ones, but small ones can be far off, and in four salts with nearly degenerate d orbitals Fe's Mössbauer splittings were mostly 1.6 to 3 times too large."}, "notes": ["The gradients are for atoms at rest. Vzz is the tensor's principal value of largest size. A coupling is the size of eQVzz/h, for the isotope's tabulated quadrupole moment Q (Stone, IAEA, INDC(NDS)-0833, 2021). A site's number counts its element's sites in the structure's order.", "The remaining notes are on the crystal's structure and ground state.", "In our tests on five chlorides and bromides, the gap in r²SCAN with a U was up to 1.5 eV too narrow. We have tested no fluoride, whose gap may be several eV too narrow.", "r²SCAN+U can choose the wrong magnetic order, or give one to a crystal that really has none."], "caution": "The crystal's structure or ground state is in some doubt; see the notes after the results.", "values": {"sites": {"Cs": {"Vzz_1e21_V_per_m2": -0.39, "asymmetry": 0.39, "isotope": "133Cs", "quadrupole_coupling_size_MHz": 0.032, "highest_NQR_line_MHz": 0.007}, "Cu": {"Vzz_1e21_V_per_m2": -21.9, "asymmetry": 0.02, "isotope": "63Cu", "quadrupole_coupling_size_MHz": 116, "highest_NQR_line_MHz": 58.1}, "Cr": {"Vzz_1e21_V_per_m2": 10.6, "asymmetry": 0.33, "isotope": "53Cr", "quadrupole_coupling_size_MHz": 38.3, "highest_NQR_line_MHz": 19.5}, "F1": {"Vzz_1e21_V_per_m2": 9.72, "asymmetry": 0.46}, "F2": {"Vzz_1e21_V_per_m2": 11.6, "asymmetry": 0.46}}}, "structure": {"cell": {"a": 7.053, "c": 19.555}, "sites": [["Cs", "6c", 0, 0, 0.3849], ["Cu", "9d", 0.5, 0, 0.5], ["Cr", "3a", 0, 0, 0], ["F", "18h", 0.1235, 0.8765, 0.9469], ["F", "18h", 0.1305, 0.8695, 0.1889]], "relaxed_in": "r²SCAN+U (U = 3 eV on Cu and 1 eV on Cr)", "starting_structure": "a guess, made by putting other elements into another crystal's structure, and relaxing or resizing it with learned potentials"}, "ground_state": {"method": "r²SCAN+U", "program": "dft", "energy_above_hull_meV_per_atom": 0, "magnetic_order": "ferrimagnetic"}, "notes_on_the_results": {"notes": ["Among the atoms of Cu, Vzz lies along 3 different directions.", "By Löwdin's projections, Cu's d orbitals hold 9.15 electrons, and dxy + dx²−y² − (dxz + dyz)/2 − dz² is −0.77, with z along the axis of Vzz. These counts move charge from anions to cations, so they compare only between sites with like neighbours, and to about 0.03 electron. A positive imbalance makes Vzz more positive, but uneven p orbitals, which aren't counted, often outweigh it.", "The gradients are those of the magnetic state, whose order, uneven filling of the orbitals or slight distortion can give a site a gradient or an asymmetry that the structure's symmetry forbids. Where it makes a site's atoms differ, the largest is given. Vzz runs from +10.9 to +11.6 at F2. An NQR line leaves out the hyperfine field of that order, which would split it.", "The remaining notes are on the crystal's structure and ground state.", "In its magnetic order, a distortion strains the crystal by up to 0.2% and shifts atoms by up to 0.01 Å, which is averaged out in the structure that is given.", "The electrons with a U may settle in several states, and this is the lowest that a search found in this cell."]}, "run_times": {"this_property": ["r²SCAN+U single point with electric field gradients (18 atoms, 135 k-points, spin-polarised): 44 s on 16 vCPUs (Intel Xeon).", "r²SCAN+U single point (18 atoms, 135 k-points, spin-polarised): 51 s on 16 vCPUs (Intel Xeon).", "Together these used 25 vCPU-minutes."]}}